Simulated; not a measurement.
{"formula": "BaNd2O4", "space_group": "Pnma", "property": "large polarons", "method": {"name": "r²SCAN, by Fröhlich's model and Feynman's solution of it, from the band masses, the Born charges and the vibrations at Γ", "program": "our DFT code", "known_error": "In our tests on six simple semiconductors and halides, the electrons' coupling lay within 20% of the value that follows from measurements in five (listed by Devreese, arXiv:cond-mat/0004497) and was half of it in CuCl (whose measured phonon we took from memory), and holes, edges of d or f bands and compounds of Pb, Bi or Po weren't tested; none of those tests used our PAW files with 4f in the core."}, "notes": ["With 4f held in the core, the band edges are those of the other electrons, and the real crystal may have a 4f level between them.", "Masses are in electron masses, at the polar phonons' energy from each band edge, and α is the Fröhlich coupling. The model leaves out short-range forces, which can trap a carrier whatever its α.", "Here k is in the reciprocal vectors of the cell that is given.", "The remaining notes are on the crystal's structure and ground state.", "Nd is calculated as trivalent, with its 4f electrons held in the core, so their moment and levels are left out. Its PAW file is pslibrary's, regenerated with an added f projector that was set by agreement with VASP.", "The gap in r²SCAN is usually too narrow, but the 4f levels that are left out, above all Pr's and Tb's, can really lie inside a wide gap, and make the real one narrower still."], "caution": "The crystal's structure or ground state is in some doubt; see the notes after the results.", "structure": {"cell": {"a": 10.631, "b": 3.617, "c": 12.523}, "sites": [["Ba", "4c", 0.2495, 0.25, 0.1473], ["Nd", "4c", 0.075, 0.25, 0.8874], ["Nd", "4c", 0.0811, 0.25, 0.389], ["O", "4c", 0.0705, 0.25, 0.5771], ["O", "4c", 0.2873, 0.25, 0.8284], ["O", "4c", 0.376, 0.25, 0.5179], ["O", "4c", 0.4869, 0.25, 0.2828]], "relaxed_in": "r²SCAN", "starting_structure": "a calculated one from the Materials Project"}, "values": {"electron_frohlich_coupling": 2.64, "electron_polaron_binding_meV": 156, "electron_polaron_mass_m_e": 1.3, "hole_frohlich_coupling": 6.2, "hole_polaron_binding_meV": null, "hole_polaron_mass_m_e": null, "mean_longitudinal_polar_phonon_meV": 57}, "ground_state": {"method": "r²SCAN", "program": "our DFT code", "energy_above_hull_meV_per_atom": 0, "magnetic_order_without_4f_moments": "none"}, "notes_on_the_results": {"notes": ["ε∞ is 4.21 and ε₀ is 23.1, and 1/ε∞ − 1/ε₀, as a mean over directions, is 0.194. The longitudinal polar modes that screen most lie between 44 and 69 meV.", "Electrons, at Γ: the conductivity mass is 0.73, and α uses ⟨√m⟩² = 0.74. Summed over the polar modes, α is 2.64, and with a mean phonon of 57 meV the length √(ħ/2mω) is 9.5 Å. The polaron is bound by 156 meV, and its mass is 1.3.", "Holes, at Γ: the conductivity mass is 5.0, and α uses ⟨√m⟩² = 4.2. Summed over the polar modes, α is 6.20, and with a mean phonon of 58 meV the length √(ħ/2mω) is 4.0 Å. The polaron is bound by 401 meV, and its mass is 43. The polaron's binding and mass count as no value, since so strongly coupled a carrier may well trap itself and hop, which a large polaron's model doesn't describe. Another valley at a point near k = (0, 0.42, 0), 0.06 eV further from the gap, is left out.", "Each band within 0.12 eV of an edge is calculated out to 0.4 Å⁻¹ from it, and interpolated smoothly between the calculated directions. The conductivity mass is from the carriers' mean squared speed in those bands, by Boltzmann's weights. Their kT is set to two fifths of the phonons' energy, so that a parabolic band's current would be carried at that energy.", "For the coupling and the range of masses, a band is taken as a parabola in each direction, which understates α and the polaron's mass where it flattens further out. Where it doesn't reach the phonons' energy, the parabola is fitted where it comes nearest to that, and is rough. In the coupling, a split-off band counts by its Boltzmann factor at 300 K, or is left out if it's over 0.04 eV away and flat in some direction. A polaron's mass is the conductivity mass times the factor that Feynman's whole solution gives for the ellipsoid that best fits its band.", "The remaining notes are on the crystal's structure and ground state.", "Learned potentials relaxed some other structures of this formula and put them higher, and DFT didn't calculate them, so one may still be lower."]}, "run_times": {"this_property": ["Our DFT code, r²SCAN DFPT Γ-point phonons, permittivity and Born charges with their ground state (28 atoms, 24 k-points, 24-point k-mesh for the field's response in a reduced basis): 12 min on 16 vCPUs (AMD EPYC).", "Our DFT code, r²SCAN single point with band energies (28 atoms, 24 k-points, bands at 56 k-points): 20 s on 16 vCPUs (AMD EPYC).", "Our DFT code, r²SCAN single point with band energies, 3 runs (28 atoms, 24 k-points, bands at 7 k-points): 19 to 20 s each on 4 vCPUs (AMD EPYC), summing to 58 s.", "Together these used 3.4 vCPU-hours."]}}